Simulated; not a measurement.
{"formula": "Cr2MoO6", "space_group": "P4_2/mnm", "property": "altermagnetism and spin splitting", "method": {"name": "r²SCAN+U (U = 1 eV on Cr and 2.7 eV on Mo)", "program": "dft", "known_error": "Its classing of a given order agreed with a second analysis for all 137 antiferromagnets in our tests, so it is as sure as the calculated order and structure."}, "notes": ["In the calculated order, spins are opposed in all of the Cr–Cr pairs at 2.92 Å and in none at 3.57 Å. The real crystal's pattern can be another.", "The remaining notes are on the crystal's structure and ground state.", "In our tests on oxides, the gap in r²SCAN with a U missed measured ones by 0.5 eV on average, and was about as often too wide as too narrow.", "r²SCAN+U can choose the wrong magnetic order, or give one to a crystal that really has none."], "values": {"is_altermagnet": false, "largest_spin_moment_within_a_sphere_μB": 2.36, "best_other_order_less_best_altermagnet_meV_per_magnetic_atom": -21}, "structure": {"cell": {"a": 4.582, "c": 8.852}, "sites": [["Cr", "4e", 0, 0, 0.3351], ["Mo", "2a", 0, 0, 0], ["O", "4f", 0.3001, 0.3001, 0], ["O", "8j", 0.3045, 0.3045, 0.3397]], "relaxed_in": "r²SCAN+U (U = 1 eV on Cr and 2.7 eV on Mo)", "starting_structure": "a guess, made by putting other elements into another crystal's structure, and relaxing or resizing it with learned potentials"}, "ground_state": {"method": "r²SCAN+U", "program": "dft", "energy_above_hull_meV_per_atom": 12, "magnetic_order": "antiferromagnetic"}, "notes_on_the_results": {"notes": ["It isn't an altermagnet, since an inversion takes one spin's atoms to the other's, which makes the two spins' bands the same at every k-point. Of the orders that were searched, the best altermagnet lies 21 meV per Cr higher. That compares the best order of each sort on the structure and k-points of the search's rougher runs, and so leaves out what each gains by relaxing."]}}